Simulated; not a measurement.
{"formula": "Li2TlCrF8", "space_group": "Cmmm", "property": "effective masses", "method": {"name": "r²SCAN+U without spin–orbit coupling or phonons, as the bare bands' conductivity masses, averaged over each edge's carriers at 300 K", "program": "The DFT code and BoltzTraP2 26.3.1"}, "notes": ["A carrier's mass is the harmonic mean over directions.", "The distance to the next band is the least at one k-point, among the states within 0.1 eV of the edge.", "A density-of-states mass is that of one band with both spins which would hold as many carriers.", "Spin–orbit coupling on its heavy atoms can change the masses markedly.", "The moments are held in their order, which a real crystal may have lost at 300 K. Another order, even of nearly the same energy, can halve or double a heavy mass.", "Values are capped at 50 mₑ. A heavier mass is only rough, and the interpolation's noise can make it far too light.", "These masses can depend strongly on the U, and with the same U two codes differed by a quarter in one of our tests. Real carriers in such a crystal may hop as small polarons, which are left out.", "Coordinates of k are in the reciprocal axes of the conventional cell.", "The remaining notes are on the crystal's structure and ground state.", "In our tests on five chlorides and bromides, the gap in r²SCAN with a U was up to 1.5 eV too narrow. We have tested no fluoride, whose gap may be several eV too narrow.", "r²SCAN+U can choose the wrong magnetic order, or give one to a crystal that really has none."], "caution": "Some of these results are doubtful; see the notes after them.", "values": {"electron_mass_mₑ": 0.83, "electron_masses_by_direction_mₑ": {"along a": 0.57, "along c": 0.86, "along b": 1.4}, "electron_density_of_states_mass_mₑ": 0.54, "effective_density_of_conduction_states_at_300_K_per_cm3": 1e+19, "conduction_bottom_at": "Γ", "distance_to_the_next_conduction_band_of_its_spin_eV": 2.76, "distance_to_the_conduction_bottom_of_the_other_spin_eV": 0.16, "hole_mass_mₑ": 22, "hole_masses_by_direction_mₑ": {"along a": 11, "along b": 22, "along c": "over 50"}, "hole_density_of_states_mass_mₑ": 11, "effective_density_of_valence_states_at_300_K_per_cm3": 9.2e+20, "valence_top_at": "zone-boundary point k = (1, 0, 0)", "distance_to_the_next_valence_band_of_its_spin_eV": 0.0, "distance_to_the_valence_top_of_the_other_spin_eV": 1.89}, "structure": {"cell": {"a": 6.549, "b": 6.542, "c": 6.555}, "sites": [["Li", "4k", 0, 0, 0.2809], ["Tl", "2b", 0.5, 0, 0], ["Cr", "2c", 0.5, 0, 0.5], ["F", "4g", 0.1858, 0, 0], ["F", "4h", 0.2111, 0, 0.5], ["F", "8n", 0, 0.3018, 0.2814]], "relaxed_in": "r²SCAN+U (U = 1 eV on Cr)", "starting_structure": "a calculated one from the Alexandria database"}, "ground_state": {"method": "r²SCAN+U", "program": "dft", "energy_above_hull_meV_per_atom": 31, "magnetic_order": "ferromagnetic", "kind_of_order_is_decided_in_this_method": false}, "notes_on_the_results": {"notes": ["Holes, whose edge lies at the zone-boundary point k = (1, 0, 0): 11.1 mₑ along a, 21.7 along b and 2500 along c, with a harmonic mean of 21.9. Their density-of-states mass, that of one band with both spins which would hold as many carriers as all their valleys do, is 11.0 mₑ. At the edge's own wavevector, the next band of its spin lies 0.28 eV lower. Among the states within 0.1 eV of the edge, that vertical distance falls to zero. The other spin's edge lies about 1.89 eV lower.", "The gap of these bands, 1.93 eV, is well under HSE06's, 3.45, but HSE06 can overstate the gaps of such compounds, so either may be the nearer.", "The remaining notes are on the crystal's structure and ground state.", "The magnetic order is undecided, since the lowest states are too close to rank with confidence.", "The gap depends on the order: in r²SCAN+U and on the same k-points, another state, with opposed spins and no net moment, has a gap that is 0.13 eV wider."], "on_the_method": {"known_error": "We have no test on magnets or on bands as narrow as its holes', whose masses depend strongly on the functional and the U, and whose real carriers often hop as small polarons."}}, "run_times": {"this_property": ["r²SCAN+U single point with band energies, 5 runs (12 atoms, 256 k-points, spin-polarised): from 7 s (bands at 108 k-points) to 35 s (bands at 320 k-points) on 16 vCPUs, summing to 1.9 min.", "BoltzTraP2, band interpolation and Boltzmann transport (12 atoms, 4 bands, 268 irreducible k-points): 5 s on 4 vCPUs (Intel Xeon).", "Together these used 30 vCPU-minutes."]}}